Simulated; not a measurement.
{"formula": "TaCuAl", "space_group": "Amm2", "property": "plasma frequency and Fermi velocity", "method": {"name": "r²SCAN", "program": "The DFT code and BoltzTraP2 26.3.1", "known_error": "In our tests on 28 metals, its plasma frequencies missed the measured ones by 13% in the median and were mostly too high, most of all in the magnets Fe and FeSn, at 1.7 and 2.6 times the measured."}, "notes": ["BoltzTraP2 interpolated the bands from 207 irreducible k-points. The sums over the Fermi surface are at 300 K, without spin–orbit coupling. The plasma frequency is Drude's, unscreened. All electrons are taken to have one mean free path λ, which isn't calculated. Correlations that make electrons heavier are left out."], "structure": {"cell": {"a": 8.024, "b": 5.034, "c": 8.527}, "sites": [["Ta", "4c", 0.1828, 0, 0], ["Ta", "4c", 0.3114, 0, 0.3272], ["Cu", "2a", 0, 0, 0.4923], ["Cu", "2b", 0.5, 0, 0.8244], ["Cu", "4d", 0, 0.2394, 0.2521], ["Al", "4c", 0.2371, 0, 0.668], ["Al", "4e", 0.5, 0.2419, 0.0695]], "relaxed_in": "r²SCAN", "starting_structure": "a calculated one from the Materials Project"}, "values": {"plasma_frequency_eV": 2.46, "rms_fermi_velocity_1e5_m_per_s": 2.9, "resistivity_times_mean_free_path_1e-16_ohm_m2": 26.6, "lowest_plasma_frequency_eV": 2.0, "highest_plasma_frequency_eV": 3.15, "resistivity_times_mean_free_path_along_best_axis_1e-16_ohm_m2": 17.7, "resistivity_times_mean_free_path_along_worst_axis_1e-16_ohm_m2": 37.0}, "ground_state": {"method": "r²SCAN", "program": "dft", "energy_above_hull_meV_per_atom": 36, "magnetic_order": "none"}, "notes_on_the_results": {"notes": ["The plasma frequency is 3.15 eV along a, 2.06 along b and 2.00 along c, with a root mean square of 2.46. On their own k-mesh, these sums have 0.39 states per eV and atom at the Fermi level.", "The resistivity times λ is 17.7 × 10⁻¹⁶ Ω m² along a, 34.0 along b and 37.0 along c, with a harmonic mean of 26.6.", "The remaining notes are on the crystal's structure and ground state.", "The crystal lies 36 meV per atom above another structure of this formula, one from our own calculations in space group Cmcm."]}, "run_times": {"this_property": ["r²SCAN single point with band energies, 3 runs (12 atoms, 288 k-points): from 13 s (bands at 93 k-points) to 31 s (bands at 320 k-points) on 16 vCPUs (AMD EPYC), summing to 61 s.", "BoltzTraP2, band interpolation and Boltzmann transport, 2 runs (12 atoms, 8 bands): 5 s (93 irreducible k-points) and 5 s (207 irreducible k-points) on 4 vCPUs (AMD EPYC).", "Together these used 17 vCPU-minutes."]}}